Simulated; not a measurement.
{"formula": "AgSc5Te8", "space_group": "F-43m", "property": "lattice thermal conductivity", "of": {"temperature_K": 300}, "method": {"name": "the phonons' Boltzmann equation with three-phonon, four-phonon and isotope scattering, and wave-like tunnelling between branches, on forces from r²SCAN+rVV10", "program": "The DFT code, phono3py 4.13 and FourPhonon 1.3, with our own scripts for the force constants", "known_error": "In our test of r²SCAN near 300 K on 44 crystals that are bonded in three dimensions, it lay typically 13% above single crystals' measured values and 50% above polycrystals', and one in ten was off by a factor of 2."}, "notes": ["The crystal is taken as perfectly ordered, and any mixing of its elements on one kind of site, as in a solid solution, would usually lower the conductivity, and greatly if their masses differ widely.", "The conductivity is a mean over directions, for the perfect lattice as it is at 0 K, whether or not that survives to this temperature.", "The force constants were fitted to the forces in 56 randomly displaced supercells, with Born charges found by perturbation theory with r²SCAN.", "The strongest bonds set the cubic forces' share, which says little of a loosely held atom.", "The carriers' medians are weighted by the heat that each mode carries, and that of the free path needn't be the product of the other two. These medians follow whichever modes still carry the heat, so more scattering can raise them.", "Branches are counted from the lowest at each wavevector.", "The phonons' mesh has 729 wavevectors, and a listed mode's share of the heat is that of all its equivalent wavevectors together. The modes nearest Γ also stand for the longer waves that the mesh misses, so their shares, and those of the lowest frequencies, depend on the mesh.", "Tunnelling between branches is in the conductivity, and is left out of the shares of the heat and of the medians.", "An element's sites are numbered in the order in which the structure lists them.", "Wavevectors q are in the reciprocal axes of the conventional cell.", "The values leave out spin–orbit coupling.", "The remaining notes are on the crystal's structure and ground state.", "r²SCAN+rVV10 puts Cu's and Ag's filled d levels too high, so such a compound's gap is typically 0.6 to 1.1 eV too narrow, and can close.", "With spin–orbit coupling a gap in r²SCAN+rVV10 is usually too narrow, so it needn't be nearer the real one than the gap without."], "structure": {"cell": {"a": 12.068}, "sites": [["Ag", "4a", 0, 0, 0], ["Sc", "4c", 0.25, 0.25, 0.25], ["Sc", "16e", 0.6305, 0.6305, 0.6305], ["Te", "16e", 0.3831, 0.3831, 0.3831], ["Te", "16e", 0.8686, 0.8686, 0.8686]], "relaxed_in": "r²SCAN+rVV10", "starting_structure": "a calculated one from the Alexandria database"}, "values": {"conductivity_W_per_m_K": 1.9, "isotopically_pure_conductivity_W_per_m_K": 2.0, "conductivity_in_100_nm_grains_W_per_m_K": 1.2, "frequency_below_which_heat_is_carried_in_100_nm_grains_cm-1": {"50%": 32, "90%": 80}, "percent_of_heat_by_the_lowest_three_branches_in_100_nm_grains": 67, "lattice_thermal_diffusivity_mm2_per_s": 1.5, "isochoric_heat_capacity_MJ_per_m3_K": 1.27, "heat_carriers": {"median_free_path_nm": 69, "median_speed_km_per_s": 1.5, "median_lifetime_ps": 28, "percent_of_heat_capacity_that_carries_half_the_heat": 0.54}, "frequency_below_which_heat_is_carried_cm-1": {"50%": 23, "90%": 66}, "percent_of_heat_by_frequency_cm-1": {"0 to 10": 8, "10 to 20": 23, "20 to 30": 31, "30 to 40": 18, "40 to 50": 3, "50 to 60": 5, "60 to 70": 5, "70 to 80": 2, "80 to 90": 1, "90 to 100": 1, "over 100": 4}, "percent_of_heat_by_branch": {"1": 22, "2": 33, "3": 25, "4": 0, "5": 2, "6": 3, "7 to 42": 14}, "modes_that_carry_the_most_heat": [{"branch": 3, "at": "q = (1/9, 1/9, 1/9)", "equivalent_wavevectors": 8, "frequency_cm-1": 20, "speed_km_per_s": 3.7, "lifetime_ps": 66, "percent_of_heat": 9.3}, {"branch": 3, "at": "q = (1/3, 1/9, 1/9)", "equivalent_wavevectors": 24, "frequency_cm-1": 36, "speed_km_per_s": 3.0, "lifetime_ps": 28, "percent_of_heat": 5.6}, {"branch": 2, "at": "q = (2/9, 0, 0)", "equivalent_wavevectors": 6, "frequency_cm-1": 11, "speed_km_per_s": 1.7, "lifetime_ps": 200, "percent_of_heat": 4.3}, {"branch": 1, "at": "q = (2/9, 0, 0)", "equivalent_wavevectors": 6, "frequency_cm-1": 11, "speed_km_per_s": 1.7, "lifetime_ps": 200, "percent_of_heat": 4.3}, {"branch": 2, "at": "q = (2/9, 2/9, 0)", "equivalent_wavevectors": 12, "frequency_cm-1": 16, "speed_km_per_s": 1.8, "lifetime_ps": 100, "percent_of_heat": 4.0}, {"branch": 3, "at": "q = (2/9, 0, 0)", "equivalent_wavevectors": 6, "frequency_cm-1": 21, "speed_km_per_s": 3.4, "lifetime_ps": 48, "percent_of_heat": 3.9}, {"branch": 2, "at": "q = (1/9, 1/9, 1/9)", "equivalent_wavevectors": 8, "frequency_cm-1": 8, "speed_km_per_s": 1.4, "lifetime_ps": 180, "percent_of_heat": 3.9}, {"branch": 1, "at": "q = (1/9, 1/9, 1/9)", "equivalent_wavevectors": 8, "frequency_cm-1": 8, "speed_km_per_s": 1.4, "lifetime_ps": 180, "percent_of_heat": 3.9}], "heat_capacity_weighted_anharmonic_linewidth_percent_of_frequency": 2.1, "cubic_forces_at_classical_thermal_displacements_percent_of_harmonic": 22, "four_phonon_percent_of_heat_carrying_phonons_scattering": 13, "tunnelling_percent_of_conductivity": 6}, "ground_state": {"method": "r²SCAN+rVV10", "program": "dft", "energy_above_hull_meV_per_atom": 65, "magnetic_order": "none"}, "notes_on_the_results": {"notes": ["The conductivity would be 15% higher without four-phonon scattering, and 1% lower in the relaxation-time approximation.", "Our own correction for the longest sound waves, which phono3py's mesh samples poorly, gives 14% of the conductivity.", "The grains' walls are taken to scatter every phonon. The conductivity in grains includes 0.11 W/(m K) of tunnelling, which was calculated again with the walls' scattering added to the modes' widths.", "Tunnelling isn't calculated again for the mean values without four-phonon scattering and with one isotope of each element, but is held at 0.12 W/(m K).", "By the fitted force constants, the lowest optical mode at Γ is 48 cm⁻¹, with 83% of its kinetic energy on Te (48% on Te2 and 35% on Te1) and 17% on Sc (17% on Sc2); and the lowest mode of the waves that double the cell, at L, is 25 cm⁻¹, moving the atoms mostly across the wavevector, with 75% of its kinetic energy on Te (40% on Te2 and 35% on Te1) and 15% on Sc (14% on Sc2). Under 40 cm⁻¹ the fit can be off by tens of cm⁻¹, and can hide a weak instability. A mode can be low because its atoms are heavy, so these shares needn't show which atom is held most loosely.", "A separate calculation of its harmonic spectrum, by frozen waves, found no imaginary mode at its own wavevectors."]}, "run_times": {"this_property": ["Drawing of randomly displaced supercells: 1 s on 4 vCPUs (AMD EPYC).", "r²SCAN+rVV10 single point, 60 runs: from 9 s (42 atoms, 4 k-points) to 43 s (70 atoms, 2×2×2 k-mesh) on 16 vCPUs (AMD EPYC), summing to 23 min.", "r²SCAN DFPT permittivity and Born charges with their ground state (14 atoms, 4×4×4 k-mesh, further k-points of its own for the field's response): 26 s on 16 vCPUs (AMD EPYC).", "phono3py and FourPhonon, phonon Boltzmann transport with three-phonon scattering and randomly sampled four-phonon processes, after a fit of force constants to given forces (14 atoms, 729 three-phonon q-points): 91 s on 16 vCPUs (AMD EPYC).", "Together these used 6.7 vCPU-hours."]}}